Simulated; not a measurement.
{"formula": "UAuSn", "space_group": "P6_3/mmc", "property": "Bader charges", "method": {"name": "r²SCAN, with Bader's analysis of the density", "program": "our DFT code", "known_error": "In our tests on over 100 crystals, our DFT code's and VASP's mean charges of an element differed by 0.01 e in the median, and by about 0.3 e at most, in perchlorates, where our DFT code's match a calculation with all the electrons."}, "notes": ["A Bader charge is not an oxidation state: in a salt it's usually smaller, and in an alloy it also counts how the atoms share the space.", "Our own script averages the atoms' charges, and gives any maximum of the density on a bond between two like atoms of a non-metal or metalloid to those atoms.", "Electrons between the atoms, as in an electride, count as an atom's unless the density has a maximum there.", "The values leave out spin–orbit coupling.", "The remaining notes are on the crystal's structure and ground state.", "A partly filled 5f shell has several states in r²SCAN, and a calculation can end in one that is up to 0.1 eV per atom above the lowest, with another gap and another ranking of the magnetic orders. In our tests, r²SCAN's volumes for metals with moments on uranium ran from 4% too small to 7% too large.", "DFT can miss strong correlation in the 5f bands of uranium, so the real states at the Fermi level may be quite different.", "r²SCAN can give a metal moments that are too large, or that the real one lacks, and can choose the wrong order."], "caution": "The crystal's structure or ground state is in some doubt; see the notes after the results.", "structure": {"cell": {"a": 4.746, "c": 7.564}, "sites": [["U", "2a", 0, 0, 0], ["Au", "2c", "1/3", "2/3", 0.25], ["Sn", "2d", "1/3", "2/3", 0.75]], "relaxed_in": "r²SCAN", "starting_structure": "a calculated one from the Materials Project"}, "values": {"mean_charges_e": {"U": 1.46, "Au": -1.14, "Sn": -0.33}, "mean_basin_volumes_Å3": {"U": 23.3, "Au": 25.6, "Sn": 24.9}}, "ground_state": {"method": "r²SCAN", "program": "our DFT code", "energy_above_hull_meV_per_atom": 0, "magnetic_order": "antiferromagnetic"}, "notes_on_the_results": {"notes": ["The remaining notes are on the crystal's structure and ground state.", "The crystal's relaxation moved far from the starting structure.", "The ground state's moments on uranium are the spins alone, without the orbital moments that spin–orbit coupling brings. The real moments on uranium, and their order, may be quite different, and in many such metals they vanish.", "In its magnetic order, a distortion strains the crystal by up to 0.6% and shifts atoms by up to 0.02 Å, which is averaged out in the structure that is given.", "Spin–orbit coupling takes the ground state's density of states at the Fermi level from 0.34 to 0.44 per eV per atom."]}, "run_times": {"this_property": ["Our DFT code, r²SCAN single point with Bader charges (12 atoms, 320 k-points, spin-polarised): 65 s on 16 vCPUs (AMD EPYC)."]}}